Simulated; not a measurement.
{"formula": "Ba4Bi2O", "space_group": "I4/mmm", "property": "relaxed structure and formation energy", "method": {"name": "r²SCAN+rVV10", "program": "our DFT code", "known_error": "On compounds with a large volume per atom in our tests, it missed measured formation enthalpies by 0.06 eV per atom and volumes by 1.7% on average. Its competing phases and elements may have used one too. Put on one zero, their energies agreed within 0.13 meV per atom in nine of ten, but about one magnetic run in fifty ended in another state."}, "notes": ["A learned potential took the relaxation's first steps, and DFT finished it. No distortion of lower symmetry was looked for, except any that an order of spins or orbitals brings, so the crystal may be unstable against one.", "The values with spin–orbit coupling rest on a further run, with no atom moved. All the others leave it out. In our tests on six compounds, our DFT code and VASP differed by 0.01 eV per atom on average in the coupling's effect on the formation energy.", "The hull is built from a list of measured and predicted phases of these elements, in the same method. Most of those were relaxed by a learned potential and then loosely by DFT, which in a few left the potential's cell as it was.", "Without spin–orbit coupling, which lowers free atoms of Tl, Pb, Bi and Po, the cohesive energy is too high.", "A label such as Ba1 counts that element's sites, in the structure's order.", "The formation energy is relative to bcc Ba, rhombohedral Bi and O₂ molecules.", "Its two gaps alone don't show whether spin–orbit coupling has inverted the bands.", "Without spin–orbit coupling, the gap in r²SCAN+rVV10 of a compound of Pb, Bi or Po can be far wider than the real one, as it is in PbTe and Bi₂Te₃.", "With spin–orbit coupling a gap in r²SCAN+rVV10 is usually too narrow, unless the bands are inverted, so it needn't be nearer the real one than the gap without."], "values": {"formation_energy_eV_per_atom": -1.725, "energy_above_hull_meV_per_atom": 0, "cohesive_energy_eV_per_atom": 4.13, "band_gap_eV": 0.84, "gap_is_direct": true, "least_direct_gap_eV": 0.84, "density_g_per_cm3": 6.33, "volume_Å3_per_atom": 36.86, "magnetic_order": "none", "formation_energy_with_spin_orbit_eV_per_atom": -1.71, "band_gap_with_spin_orbit_eV": 0.33, "least_direct_gap_with_spin_orbit_eV": 0.33, "dimensions_of_bonding": 3, "is_polar": false, "nearest_neighbours_Å": {"Ba–O": 2.64, "Ba–Bi": 3.55}, "neighbours": {"Ba1": "2 O at 2.64 Å (180° apart) and 4 Bi at 3.68 Å", "Ba2": "1 O at 3.13 Å and 5 Bi (1 at 3.55 and 4 at 3.78 Å)", "Bi": "9 Ba (1 at 3.55, 4 at 3.68 and 4 at 3.78 Å)", "O": "6 Ba (4 at 2.64 and 2 at 3.13 Å) [OBa₆ octahedron, uneven bonds]"}, "shortest_distances_of_other_pairs_Å": {"Ba–Ba": 3.74}, "lowest_mixture_of_other_formulas": [{"formula": "Ba7Bi3O2", "space_group": "I4/mmm", "share_of_atoms": 0.571, "formation_energy_eV_per_atom": -1.731, "structure_is_from": "Alexandria"}, {"formula": "Ba5Bi3O", "space_group": "I4/mcm", "share_of_atoms": 0.429, "formation_energy_eV_per_atom": -1.587, "structure_is_from": "Alexandria"}], "energy_above_that_mixture_meV_per_atom": -56}, "structure": {"cell": {"a": 5.285, "c": 18.475}, "sites": [["Ba", "4c", 0, 0.5, 0], ["Ba", "4e", 0, 0, 0.1693], ["Bi", "4e", 0, 0, 0.3615], ["O", "2a", 0, 0, 0]], "relaxed_in": "r²SCAN+rVV10", "before_relaxation": {"source": "a calculated one from the Open Quantum Materials Database", "space_group": "I4/mmm", "cell": {"a": 5.353, "c": 18.668}, "sites": [["Ba", "4c", 0, 0.5, 0], ["Ba", "4e", 0, 0, 0.1697], ["Bi", "4e", 0, 0, 0.3616], ["O", "2a", 0, 0, 0]]}}, "notes_on_the_results": {"notes": ["Another structure of this formula, one from the Materials Project in space group I4mm, lies 4 meV per atom below the crystal, which counts as a tie, and has nearly the same volume.", "The relaxed crystal is itself among the listed phases, one built by analogy with a form of Ba₄Sb₂O.", "No moments survive from a start with parallel spins.", "The band gap is direct, at the zone-boundary point k = (0, 0, 1). Here k is in the reciprocal axes of the conventional cell."]}, "run_times": {"relaxation_and_ground_state": ["The learned potential PET-MAD, first guess at the structure, which DFT may not use (7 atoms): 12 s on 4 vCPUs (Intel Xeon).", "Our DFT code, r²SCAN+rVV10 single point, 2 runs (7 atoms): 4 s (75 k-points) and 8 s (36 k-points, spin-polarised) on 4 vCPUs (AMD EPYC).", "Our DFT code, r²SCAN+rVV10 relaxation (7 atoms, 64 k-points, 5 steps): 8 s on 4 vCPUs (AMD EPYC).", "Our DFT code, r²SCAN+rVV10 relaxation (7 atoms, 147 k-points, 3 steps): 8 s on 16 vCPUs (AMD EPYC).", "Our DFT code, r²SCAN+rVV10 single point with band energies, 2 runs (7 atoms, 100 k-points): 5 s (bands at 3 k-points) and 9 s (bands at 59 k-points) on 4 vCPUs (AMD EPYC).", "Our DFT code, r²SCAN+rVV10+SOC single point with band energies, 2 runs (7 atoms, 75 k-points): 8 s (bands at 8 k-points) and 8 s (with a search for the band edges over many further k-points) on 16 vCPUs (AMD EPYC).", "Together these used 9.5 vCPU-minutes."]}}